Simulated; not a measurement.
{"formula": "LuTl3", "space_group": "Pm-3m", "property": "electric field gradients and quadrupole couplings", "method": {"name": "r²SCAN", "program": "dft", "known_error": "In our tests on 74 crystals, 83 quadrupole couplings of various elements lay typically 10% from the measured ones, and within 25% four times in five, though small ones can be far off."}, "notes": ["The gradients are for atoms at rest. Vzz is the tensor's principal value of largest size.", "Spin–orbit coupling is left out, which can move the gradients at and beside Lu and Tl. In our tests it moved some heavy elements' by next to nothing, and Bi's in Bi₂Se₃ by over half.", "We haven't compared a gradient at Tl with measurement, so the known error doesn't cover it."], "structure": {"cell": {"a": 4.692}, "sites": [["Lu", "1a", 0, 0, 0], ["Tl", "3c", 0, 0.5, 0.5]], "relaxed_in": "r²SCAN", "starting_structure": "a measured one from the Crystallography Open Database"}, "values": {"sites": {"Lu": {"Vzz_1e21_V_per_m2": 0.0}, "Tl": {"Vzz_1e21_V_per_m2": 28.4, "asymmetry": 0.0, "Vzz_axis": "along ⟨100⟩"}}}, "ground_state": {"method": "r²SCAN", "program": "dft", "energy_above_hull_meV_per_atom": 11, "magnetic_order": "none"}, "notes_on_the_results": {"notes": ["Among the atoms of Tl, Vzz lies along 3 different directions.", "By Löwdin's projections, Tl's p orbital along the axis of Vzz holds 0.49 electrons, and the two across it 0.70 each on average. These counts move charge from anions to cations, so they compare only between sites with like neighbours, and to about 0.03 electron. In our tests such counts followed large changes of a gradient, but not always those of about 10%."]}, "run_times": {"this_property": ["r²SCAN single point with electric field gradients, 2 runs (4 atoms): 23 s (4,000 k-points) and 46 s (9,826 k-points) on 4 vCPUs (Intel Xeon).", "r²SCAN single point (4 atoms, 2,048 k-points): 14 s on 4 vCPUs (Intel Xeon).", "Together these used 5.5 vCPU-minutes."]}}